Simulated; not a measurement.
{"formula": "La2Mg12Ga7", "space_group": "P-3", "property": "Bader charges", "method": {"name": "r²SCAN, with Bader's analysis of the density", "program": "our DFT code", "known_error": "In our tests on over 100 crystals, our DFT code's and VASP's mean charges of an element differed by 0.01 e in the median, and by about 0.3 e at most, in perchlorates, where our DFT code's match a calculation with all the electrons."}, "notes": ["Sites are numbered by element in the order of the structure's list, and are given only where an element's atoms differ by 0.05 e or more.", "A Bader charge is not an oxidation state: in a salt it's usually smaller, and in an alloy it also counts how the atoms share the space.", "Our own script averages the atoms' charges, and gives any maximum of the density on a bond between two like atoms of a non-metal or metalloid to those atoms.", "Electrons between the atoms, as in an electride, count as an atom's unless the density has a maximum there."], "structure": {"cell": {"a": 11.086, "c": 4.326}, "sites": [["La", "2d", "1/3", "2/3", 0.2409], ["Mg", "6g", 0.0444, 0.4295, 0.749], ["Mg", "6g", 0.1104, 0.264, 0.2501], ["Ga", "1a", 0, 0, 0], ["Ga", "6g", 0.131, 0.7093, 0.7468]], "relaxed_in": "r²SCAN", "starting_structure": "a calculated one from the Alexandria database"}, "values": {"mean_charges_e": {"La": 1.39, "Mg": 1.42, "Ga": -2.84}, "charges_of_unlike_sites_e": {"Ga1": -2.15, "Ga2": -2.95}, "mean_basin_volumes_Å3": {"La": 25.8, "Mg": 8.1, "Ga": 44.5}}, "ground_state": {"method": "r²SCAN", "program": "our DFT code", "energy_above_hull_meV_per_atom": 27, "magnetic_order": "none"}, "run_times": {"this_property": ["Our DFT code, r²SCAN single point with Bader charges (21 atoms, 252 k-points): 36 s on 16 vCPUs (Intel Xeon)."]}}